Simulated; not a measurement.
{"molecule": "SiEt(OMe)3", "what": "How ethyltrimethoxysilane ionises, takes up an electron and breaks into ions, in the gas", "formula": "C5H14O3Si", "ligands": {"Et": "ethyl", "OMe": "methoxo"}, "about": "Each species is calculated as one molecule in vacuum, in its lowest form found. Molecules are chosen to fill series, and some have never been made.", "series": ["The ions of Si(OMe)3X, in the gas", "The ions of SiEtX3, in the gas", "The ions of SiEt₄₋ₙ(OMe)ₙ, in the gas", "The ions of SiEt(OMe)ₙ, in the gas", "Ions by the loss of X from Si(OMe)3X, in the gas", "Ions by the loss of Et from SiEtX3, in the gas", "Ions by the loss of Et from SiEt(OMe)ₙ, in the gas", "Ions by the loss of OMe from Si(OMe)3X, in the gas", "Ions by the loss of X from SiEtX3, in the gas", "Ions by the loss of OMe from SiEt(OMe)ₙ, in the gas"], "method": {"program": "PySCF 2.15.1, with density fitting. Our own code converges most of its orbitals, by direct minimisation, moves the atoms, and does some of its sums in a faster order.", "structures": "Relaxed in ωB97X-D3(BJ) and def2-TZVP (def2-SVP on C and H past 12 atoms), with core potentials beyond Kr, and with diffuse s and p functions for an anion. Differences of its forces gave the harmonic vibrations. Hirshfeld's charges and spins rest on spherical, spin-restricted Hartree–Fock atoms in their ground configurations, with fractional fillings.", "search": "A neutral's shapes, conformers and spins were searched with the learned potential OrbMol-v2, and then with DFT. Each ion was relaxed in its likely spins, first in def2-SVP, from the neutral's structure, from forms that the potential proposed and, with up to 8 atoms, from stretched and bent ones. It's the lowest form that any start reached, even if its bonds changed. Other isomers weren't searched for, and may lie lower.", "energies": "Differences of single points on those structures, with all electrons and scalar relativity (X2C), in x2c-TZVPPall with diffuse s, p and d functions (on H, x2c-TZVPall with a diffuse s). Each electronic state is the lowest found in ωB97X-D3(BJ), and the other methods start from it. Open shells are unrestricted, and so is a singlet where that was found to lower it. The main method is ωB97M-V, whose VV10 term is added after convergence, and B2GP-PLYP is a double hybrid. Each species has the spin that is lowest in ωB97M-V, unless all three other functionals put another lower. PBE0, and r²SCAN more so, tend to spread a hole or an extra electron too widely, which makes such ions too stable. An anion counts only if it holds its electron, in ωB97M-V and at its own structure, since the energy of one that doesn't depends on the basis.", "CCSD(T)": "On BHandHLYP's determinant of the same state, in x2c-QZVPPall with diffuse s to f functions (on H, x2c-TZVPPall with diffuse s and p). The empty orbitals are cut to the natural ones with fillings over about 10⁻⁴, and MP2 adds the rest. The valence is correlated, with the outer core of groups 1 to 12 and the filled d shell of groups 13 and 14. It isn't extrapolated to a complete basis.", "shared_terms": "Every method's value includes the same spin–orbit shift, from two-component X2C with Boettger's screening, in a split-valence basis, with 30% exact and 70% non-collinear Slater exchange, whose spin part is scaled where a transition metal's spin would otherwise change. In tests that scaling itself lowered a state by up to 0.14 eV (2% of an ionisation energy), and which states had it isn't recorded. The shift can also miss much of a degenerate level's lowering, which matters most in small radicals of heavy metals. Adiabatic values and thresholds are for 0 K, with the same unscaled zero-point energies. Vertical ones have none. An affinity is positive where the anion lies below the neutral.", "neutrals_whose_search_was_refined_in_PBE0-D3(BJ)_in_dft": ["SiEt(OMe)3", "Si(OMe)3", "C2H5", "SiEt(OMe)2", "OCH3"]}, "checks_against_measurements": ["On 58 measured vertical ionisation energies of main-group molecules (all closed-shell, and mostly halides, hydrides and organics), ωB97M-V is off by a mean of 0.14 eV (1.3%), which passes the limit of 3% that was set beforehand, as do its trends. It had no case like this one, so this counts as unchecked.", "On 34 measured adiabatic ionisation energies of main-group molecules (mostly small hydrides, halides and alkyls, and none of Ga, In, Sn or Zn), ωB97M-V is off by a mean of 0.16 eV (1.6%), which passes the limit of 3% that was set beforehand, as do its trends. It had no case like this one, so this counts as unchecked.", "On 16 measured thresholds of dissociative ionisation (of halomethanes, three hydrides and three carbonyls), ωB97M-V is off by a mean of 0.25 eV (2.1%), which passes the limit of 3% that was set beforehand, as do its trends. It had no case like this one, so this counts as unchecked.", "Vertical affinities and the other thresholds have no check of their own."], "check_of_the_search": "120 of these molecules, of up to 25 atoms, were drawn at random and calculated again from other starts, with twice the search. Of 63 main-group ones, 59 kept their ionisation energies and adiabatic affinity within 0.05 eV (about 0.5% of an ionisation energy), and in 1 a value changed by over 0.2 eV or only one search found the ion. Of 57 with a transition metal, 54 kept their ionisation energies and adiabatic affinity within 0.05 eV (about 0.5% of an ionisation energy), and in none a value changed by over 0.2 eV or only one search found the ion.", "check_in_a_second_code": "Psi4 1.11 repeated ωB97M-V's single points for 56 small molecules drawn at random, from its own first guess and with no search for the electronic state. Of 99 adiabatic ionisation energies and affinities, 88 agree within 0.02 eV (about 0.2% of an ionisation energy, or 1% of an affinity), and 9 differ by over 0.1 eV. In 8 of those Psi4's total energies are the higher, as they would be if it stopped in a higher state. The median difference is 0.3 meV. ", "ionisation": {"vertical_ionisation_energy": {"eV": {"ωB97M-V": 9.99, "PBE0-D3(BJ)": 9.55, "r²SCAN-D4": 9.15, "B2GP-PLYP-D3(BJ)": 9.94, "CCSD(T)": 10.19}, "agreement": "They agree on its sign, and span 1.04 eV (10% of ωB97M-V's).", "of_which_eV": {"spin–orbit": 0.0}}, "adiabatic_ionisation_energy": {"eV": {"ωB97M-V": 8.95, "PBE0-D3(BJ)": 8.76, "r²SCAN-D4": 8.58, "B2GP-PLYP-D3(BJ)": 8.88, "CCSD(T)": 9.02}, "agreement": "They agree on its sign, and span 0.44 eV (5% of ωB97M-V's).", "of_which_eV": {"zero-point": -0.06, "spin–orbit": 0.0}}, "the_ion's_relaxation_from_the_neutral's_structure_in_ωB97M-V_eV": -0.99, "the_orbital_that_is_emptied_in_ωB97M-V": {"percent_on": {"O 2p": 44, "C 2p": 35, "H 1s": 14}, "rms_radius_Å": 2.1, "without_that_electron_it_is_a": "doublet"}}, "attachment": {"notes": ["At the neutral's structure, SiEt(OMe)3⁻ isn't bound in these calculations, so no vertical affinity is given.", "No form of SiEt(OMe)3⁻ was found that holds its electron and lies less than 1 eV above SiEt(OMe)3, in ωB97X-D3(BJ) and without zero-point energy."]}, "breaking": {"a_threshold_is": "The least energy that an electron has to bring, for two parts at rest in their lowest forms. An ion can appear later than that, since no barrier or rate of breaking is calculated, and attachment happens only at the molecule's resonances, which aren't calculated either. A negative threshold means that the step gives out energy. To break a bond into neutrals or an ion pair, an electron usually has to excite the molecule first, which can take several eV more than the energy given. Only the breaks that are listed were calculated, and another, such as one within a ligand or the loss of H2 or HX, may need less.", "breaks": [{"parts": [{"species": "Si(OMe)3", "name": "trimethoxosilicon", "spins": {"Si(OMe)3": "doublet", "Si(OMe)3⁺": "singlet", "Si(OMe)3⁻": "singlet"}, "in_ωB97M-V_eV": {"adiabatic ionisation energy": 5.95, "adiabatic electron affinity": 1.53}}, {"species": "C2H5", "name": "ethyl radical", "spins": {"C2H5": "doublet", "C2H5⁺": "singlet", "C2H5⁻": "singlet"}, "in_ωB97M-V_eV": {"adiabatic ionisation energy": 7.99, "adiabatic electron affinity": -0.24}}], "thresholds": [{"bond dissociation energy at 0 K": "SiEt(OMe)3 → Si(OMe)3 + C2H5", "eV": {"ωB97M-V": 4.04, "PBE0-D3(BJ)": 3.78, "r²SCAN-D4": 3.58, "B2GP-PLYP-D3(BJ)": 3.88, "CCSD(T)": 4.0}, "agreement": "They agree on its sign, and span 0.46 eV (11% of ωB97M-V's).", "of_which_eV": {"zero-point": -0.21, "spin–orbit": 0.0}}, {"dissociative ionisation": "e⁻ + SiEt(OMe)3 → Si(OMe)3⁺ + C2H5 + 2 e⁻", "eV": {"ωB97M-V": 9.99, "PBE0-D3(BJ)": 9.95, "r²SCAN-D4": 9.8, "B2GP-PLYP-D3(BJ)": 9.86, "CCSD(T)": 10.02}, "agreement": "They agree on its sign, and span 0.22 eV (2% of ωB97M-V's).", "of_which_eV": {"zero-point": -0.15, "spin–orbit": 0.0}, "dissociation_energy_of_SiEt(OMe)3⁺_into_these_in_ωB97M-V_eV": 1.04}, {"dissociative ionisation": "e⁻ + SiEt(OMe)3 → Si(OMe)3 + C2H5⁺ + 2 e⁻", "eV": {"ωB97M-V": 12.03, "PBE0-D3(BJ)": 11.94, "r²SCAN-D4": 11.87, "B2GP-PLYP-D3(BJ)": 11.97, "CCSD(T)": 12.09}, "agreement": "They agree on its sign, and span 0.22 eV (2% of ωB97M-V's).", "of_which_eV": {"zero-point": -0.17, "spin–orbit": 0.0}, "dissociation_energy_of_SiEt(OMe)3⁺_into_these_in_ωB97M-V_eV": 3.09}, {"dissociative attachment": "e⁻ + SiEt(OMe)3 → Si(OMe)3⁻ + C2H5", "eV": {"ωB97M-V": 2.5, "PBE0-D3(BJ)": 2.48, "r²SCAN-D4": 2.36, "B2GP-PLYP-D3(BJ)": 2.59, "CCSD(T)": 2.56}, "agreement": "They agree on its sign, and span 0.23 eV (9% of ωB97M-V's).", "of_which_eV": {"zero-point": -0.27, "spin–orbit": 0.0}}, {"dissociative attachment": "e⁻ + SiEt(OMe)3 → Si(OMe)3 + C2H5⁻", "eV": {"ωB97M-V": 4.28, "PBE0-D3(BJ)": 4.17, "r²SCAN-D4": 4.02, "B2GP-PLYP-D3(BJ)": 4.22, "CCSD(T)": 4.22}, "agreement": "They agree on its sign, and span 0.26 eV (6% of ωB97M-V's).", "of_which_eV": {"zero-point": -0.24, "spin–orbit": 0.0}}, {"ion pair": "e⁻ + SiEt(OMe)3 → Si(OMe)3⁺ + C2H5⁻ + e⁻", "eV": {"ωB97M-V": 10.24, "PBE0-D3(BJ)": 10.34, "r²SCAN-D4": 10.24, "B2GP-PLYP-D3(BJ)": 10.2, "CCSD(T)": 10.25}, "agreement": "They agree on its sign, and span 0.14 eV (1% of ωB97M-V's).", "of_which_eV": {"zero-point": -0.19, "spin–orbit": 0.0}}]}, {"parts": [{"species": "SiEt(OMe)2", "name": "ethyldimethoxosilicon", "spins": {"SiEt(OMe)2": "doublet", "SiEt(OMe)2⁺": "singlet", "SiEt(OMe)2⁻": "singlet"}, "in_ωB97M-V_eV": {"adiabatic ionisation energy": 5.73, "adiabatic electron affinity": 1.27}}, {"species": "OCH3", "name": "methoxy radical", "spins": {"OCH3": "doublet", "OCH3⁺": "singlet", "OCH3⁻": "singlet"}, "in_ωB97M-V_eV": {"adiabatic ionisation energy, to OCH3⁺ (rearranged)": 7.17, "adiabatic electron affinity": 1.46}, "notes": ["OCH3⁺ has 1 stretched or broken C–H bond (1.89 Å) and 1 new O–H contact at a bonding distance (0.98 Å).", "In the search's def2-SVP, the lowest form with the neutral's bonds is a triplet 3.5 eV higher, which may not be a minimum."]}], "thresholds": [{"bond dissociation energy at 0 K": "SiEt(OMe)3 → SiEt(OMe)2 + OCH3", "eV": {"ωB97M-V": 5.26, "PBE0-D3(BJ)": 4.93, "r²SCAN-D4": 4.88, "B2GP-PLYP-D3(BJ)": 5.22, "CCSD(T)": 5.33}, "agreement": "They agree on its sign, and span 0.45 eV (9% of ωB97M-V's).", "of_which_eV": {"zero-point": -0.19, "spin–orbit": 0.0}}, {"dissociative ionisation": "e⁻ + SiEt(OMe)3 → SiEt(OMe)2⁺ + OCH3 + 2 e⁻", "eV": {"ωB97M-V": 11.0, "PBE0-D3(BJ)": 10.85, "r²SCAN-D4": 10.86, "B2GP-PLYP-D3(BJ)": 11.01, "CCSD(T)": 11.18}, "agreement": "They agree on its sign, and span 0.33 eV (3% of ωB97M-V's).", "of_which_eV": {"zero-point": -0.16, "spin–orbit": 0.0}, "dissociation_energy_of_SiEt(OMe)3⁺_into_these_in_ωB97M-V_eV": 2.05}, {"dissociative ionisation": "e⁻ + SiEt(OMe)3 → SiEt(OMe)2 + OCH3⁺ (rearranged) + 2 e⁻", "eV": {"ωB97M-V": 12.44, "PBE0-D3(BJ)": 12.29, "r²SCAN-D4": 12.32, "B2GP-PLYP-D3(BJ)": 12.4, "CCSD(T)": 12.47}, "agreement": "They agree on its sign, and span 0.18 eV (1% of ωB97M-V's).", "of_which_eV": {"zero-point": -0.08, "spin–orbit": 0.0}, "dissociation_energy_of_SiEt(OMe)3⁺_into_these_in_ωB97M-V_eV": 3.49}, {"dissociative attachment": "e⁻ + SiEt(OMe)3 → SiEt(OMe)2⁻ + OCH3", "eV": {"ωB97M-V": 3.99, "PBE0-D3(BJ)": 3.88, "r²SCAN-D4": 3.9, "B2GP-PLYP-D3(BJ)": 4.16, "CCSD(T)": 4.12}, "agreement": "They agree on its sign, and span 0.28 eV (7% of ωB97M-V's).", "of_which_eV": {"zero-point": -0.26, "spin–orbit": 0.0}}, {"dissociative attachment": "e⁻ + SiEt(OMe)3 → SiEt(OMe)2 + OCH3⁻", "eV": {"ωB97M-V": 3.8, "PBE0-D3(BJ)": 3.55, "r²SCAN-D4": 3.49, "B2GP-PLYP-D3(BJ)": 3.73, "CCSD(T)": 3.79}, "agreement": "They agree on its sign, and span 0.31 eV (8% of ωB97M-V's).", "of_which_eV": {"zero-point": -0.22, "spin–orbit": 0.0}}, {"ion pair": "e⁻ + SiEt(OMe)3 → SiEt(OMe)2⁺ + OCH3⁻ + e⁻", "eV": {"ωB97M-V": 9.54, "PBE0-D3(BJ)": 9.48, "r²SCAN-D4": 9.48, "B2GP-PLYP-D3(BJ)": 9.51, "CCSD(T)": 9.64}, "agreement": "They agree on its sign, and span 0.16 eV (2% of ωB97M-V's).", "of_which_eV": {"zero-point": -0.19, "spin–orbit": 0.0}}]}], "notes": ["In ωB97M-V the lowest dissociative ionisation here is e⁻ + SiEt(OMe)3 → Si(OMe)3⁺ + C2H5 + 2 e⁻, at 9.99 eV. It's the lowest in the other methods too.", "In ωB97M-V the lowest dissociative attachment here is e⁻ + SiEt(OMe)3 → Si(OMe)3⁻ + C2H5, at 2.50 eV. It's the lowest in the other methods too."]}, "structures": [{"species": "SiEt(OMe)3", "spin": "singlet", "in_ωB97X-D3(BJ)": {"parts": [{"part": "Si", "count": 1, "Hirshfeld_charge_e": 0.51}, {"part": "Et", "count": 1, "distances_Å": {"Si–C": 1.854}, "Hirshfeld_charge_e": -0.07}, {"part": "OMe", "count": 3, "distances_Å": {"Si–O": 1.637}, "Hirshfeld_charge_e": -0.15}], "angles_degrees": {"C–Si–O": [107, 112, 113], "O–Si–O": [106, 108, 111]}, "zero_point_energy_eV": 5.321, "atoms_Å": "Si 0.000 0.000 0.000; C 0.433 2.675 -0.819; C 0.579 1.721 0.375; H 1.002 2.312 -1.689; H 0.794 3.688 -0.581; H -0.620 2.756 -1.130; H 0.014 2.102 1.243; H 1.632 1.665 0.702; C 2.140 -1.127 -1.163; O 0.797 -0.685 -1.254; H 2.258 -1.884 -0.371; H 2.426 -1.572 -2.127; H 2.826 -0.287 -0.951; C -2.314 -1.029 -0.857; O -1.580 0.099 -0.406; H -3.360 -0.723 -1.012; H -1.909 -1.409 -1.808; H -2.291 -1.845 -0.115; C -0.347 -0.765 2.545; O 0.232 -1.011 1.277; H -0.177 -1.644 3.186; H 0.111 0.113 3.034; H -1.435 -0.593 2.468"}}, {"species": "SiEt(OMe)3⁺", "spin": "doublet", "⟨S²⟩_in_ωB97M-V": 0.75, "starts_relaxed": {"by the learned potential": 36, "by DFT": 2}, "in_ωB97X-D3(BJ)": {"parts": [{"part": "Si", "count": 1, "Hirshfeld_charge_e": 0.63, "Hirshfeld_spin": 0.13}, {"part": "Et", "count": 1, "distances_Å": {"Si–C": 2.16}, "Hirshfeld_charge_e": 0.37, "Hirshfeld_spin": 0.67}, {"part": "OMe", "count": 3, "distances_Å": {"Si–O": 1.587}, "Hirshfeld_charge_e": 0.0, "Hirshfeld_spin": 0.07}], "angles_degrees": {"C–Si–O": [100, 101], "O–Si–O": [117]}, "zero_point_energy_eV": 5.262, "atoms_Å": "Si 0.000 0.000 0.000; C -1.054 2.466 1.317; C -0.126 2.147 0.204; H -2.074 2.093 1.146; H -1.123 3.575 1.363; H -0.679 2.135 2.296; H 0.952 2.300 0.364; H -0.467 2.322 -0.828; C 2.424 -0.173 -1.274; O 0.985 -0.099 -1.240; H 2.837 0.841 -1.378; H 2.809 -0.648 -0.360; H 2.698 -0.771 -2.152; C -2.235 -0.428 -1.523; O -1.523 -0.359 -0.272; H -2.704 0.545 -1.727; H -1.555 -0.701 -2.342; H -3.014 -1.193 -1.412; C -0.093 -0.871 2.603; O 0.583 -0.408 1.418; H 0.392 -1.804 2.920; H 0.023 -0.114 3.391; H -1.158 -1.052 2.402"}}], "run_times": ["ωB97X-D3(BJ) relaxations of a neutral species, with its vibrations, and its single points in four functionals and with spin–orbit coupling, and its ions at that structure, its Hartree–Fock orbitals and its dipole in small fields, in PySCF, 3 runs (16 to 23 atoms): 677 to 2,052 s each on 8 vCPUs (AMD EPYC, Intel Xeon).", "CCSD(T) in a quadruple-zeta basis, in PySCF, 3 runs (23 atoms): 1,222 to 20,990 s each on 32 vCPUs (Intel Xeon).", "search over the ions' shapes, conformers and spins, with the learned potential OrbMol-v2, 5 runs (5 to 23 atoms): 34 to 140 s each on 4 vCPUs (AMD EPYC).", "ωB97X-D3(BJ) relaxations of a cation, with its vibrations, and its single points in four functionals and with spin–orbit coupling, in PySCF, 3 runs (16 to 23 atoms): 380 to 1,805 s each on 8 vCPUs (AMD EPYC).", "ωB97X-D3(BJ) relaxations of an anion, in PySCF (23 atoms): 911 s on 8 vCPUs (AMD EPYC).", "CCSD(T) in a quadruple-zeta basis, in PySCF, 12 runs (16 to 18 atoms): 355 to 4,843 s each on 16 vCPUs (AMD EPYC, Intel Xeon).", "ωB97X-D3(BJ) relaxations of an anion, with its vibrations, and its single points in four functionals and with spin–orbit coupling, in PySCF, 2 runs (16 to 18 atoms): 639 to 1,052 s each on 8 vCPUs (AMD EPYC).", "ωB97X-D3(BJ) relaxations of a neutral species, with its vibrations, and its single points in four functionals and with spin–orbit coupling, and its ions at that structure, its Hartree–Fock orbitals and its dipole in small fields, in PySCF, 2 runs (5 to 7 atoms): 64 to 108 s each on 4 vCPUs (AMD EPYC).", "CCSD(T) in a quadruple-zeta basis, in PySCF, 6 runs (5 to 7 atoms): 11 to 39 s each on 4 vCPUs (AMD EPYC).", "ωB97X-D3(BJ) relaxations of a cation, with its vibrations, and its single points in four functionals and with spin–orbit coupling, in PySCF, 2 runs (5 to 7 atoms): 71 to 83 s each on 4 vCPUs (AMD EPYC).", "ωB97X-D3(BJ) relaxations of an anion, with its vibrations, and its single points in four functionals and with spin–orbit coupling, in PySCF, 2 runs (5 to 7 atoms): 70 to 101 s each on 4 vCPUs (AMD EPYC, Intel Xeon)."]}